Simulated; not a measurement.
{"formula": "MgHgSn2P4", "space_group": "I-4", "property": "point defect", "of": {"defect": "V on Sn's site", "site": ["Sn", "2d", 0, 0.5, 0.75]}, "method": {"name": "r²SCAN+rVV10 supercell at one k-point, searched from several starting structures in PBEsol, corrected for its size, and set against HSE06's band edges", "program": "VASP 6.6.1, with our DFT code for the band edges and the permittivity, and pydefect 0.10.1 for the correction", "known_error": "Twenty-nine levels of Ti to Cu, nearly all in tetrahedral semiconductors, were 0.2 eV from measured ones on average, but both in gaps of over 3.5 eV were 0.8 too high; formation energies were 0.5 eV off for Schottky and Frenkel pairs, nearly all in halides, and a like calculation of neutral oxygen vacancies was 0.8 eV off."}, "notes": ["Charges from +1 to −3 were calculated, in a supercell of 48 atoms whose images lie 10.9 Å apart. There, at one mean-value k-point, away from Γ, VASP relaxed 27 defect structures with PBEsol, and then, with r²SCAN+rVV10, the best at each charge that the defect held. A relaxation stops, often at its first step in the second functional, once it is predicted to gain under 4 meV more in the first or 8 meV in the second, and that gain is counted. One that runs out of steps may have up to 50 meV left. The size correction (after Kumagai and Oba) uses a static permittivity of 13.6 to 13.9 by axis. Of two sites it is on the one that is lowest at a charge of +1, by 0.05 eV in PBEsol. Its other charges were started only there, and on another site its levels may differ.", "Where V has a partly filled d or f shell, its levels are less sure, since r²SCAN misplaces such a shell.", "Only the nearest neighbours are listed, so longer bonds may be left out.", "The remaining notes are on the crystal's structure and ground state.", "Without spin–orbit coupling, a narrow gap in r²SCAN+rVV10 of a compound of Sb, Te, Hg or Tl can be too wide as well as too narrow."], "caution": "Some of these results are doubtful; see the notes after them.", "values": {"host_band_gap_eV": 1.35, "stable_charges": [1, 0, -1], "transition_levels": [{"charges": "+1/0", "above_valence_band_eV": 0.29, "below_conduction_band_eV": 1.06}, {"charges": "0/-1", "above_valence_band_eV": 0.75, "below_conduction_band_eV": 0.6}], "formation_energy_with_fermi_level_at_valence_band_top_eV": {"+1": 1.5, "0": 1.78, "-1": 2.54, "-2": 4.57}, "formation_energy_with_fermi_level_in_mid_gap_eV": 1.78, "growth_for_these_energies": {"favours_the_defect": "most", "chemical_potentials_from_elements_at_0_K_eV": {"V": -1.7, "Sn": 0.0}, "in_equilibrium_with": ["the phases into which the crystal would decompose, in its place", "elemental Sn", "solid MgP₄ from the Materials Project", "solid VP₂ from the Materials Project", "solid MgSnP₂ from the Materials Project"]}, "unpaired_electrons": {"+1": 0, "0": 1, "-1": 2}, "capture_of_a_carrier": {"charge_before": -1, "captures": "hole", "zero_phonon_line_eV": 0.75, "relaxation_energy_eV": 0.11, "mean_phonon_energy_meV": null, "huang_rhys_factor": null, "classical_barrier_to_nonradiative_capture_eV": null, "emission_peak_if_radiative_eV": 0.64, "emission_width_at_300_K_eV": 0.18}}, "structure": {"cell": {"a": 5.889, "c": 11.505}, "sites": [["Mg", "2a", 0, 0, 0], ["Hg", "2c", 0, 0.5, 0.25], ["Sn", "2b", 0, 0, 0.5], ["Sn", "2d", 0, 0.5, 0.75], ["P", "8g", 0.2457, 0.2527, 0.6237]], "relaxed_in": "r²SCAN+rVV10", "starting_structure": "a calculated one from the Open Quantum Materials Database"}, "ground_state": {"method": "r²SCAN+rVV10", "program": "our DFT code", "energy_above_hull_meV_per_atom": 43, "magnetic_order": "none"}, "notes_on_the_results": {"notes": ["Aligned by the mean electrostatic potential, HSE06's valence-band top lies 0.23 eV below r²SCAN+rVV10's, and its conduction-band bottom 0.13 eV above r²SCAN+rVV10's, whose gap is 0.98 eV with the supercell's settings. These values leave out spin–orbit coupling, which narrows the ground state's gap by 0.02 eV. Unless it is said below, a deep level stays put while those edges move, so its depth changes by that edge's shift.", "At a charge of +1, it has 4 P at 2.28 Å, where Sn had 4 P at 2.51 Å. At a charge of 0, with one unpaired electron and 79% of the atoms' spin on one V, it has 4 P at 2.32 Å, where Sn had 4 P at 2.51 Å. At a charge of −1, with two unpaired electrons and 86% of the atoms' spin on one V, it has 4 P at 2.36 Å, where Sn had 4 P at 2.51 Å.", "These energies put the crystal 43 meV per atom above its competing phases of other formulas, so it is taken as level with them, which narrows the chemical potentials' range or fixes them.", "At a charge of −1 the defect can capture a hole from the valence-band top, which frees 0.75 eV. The atoms then move, by 2.5 amu^½ Å in mass-weighted distance, and give 0.11 eV to phonons, so the emission peaks at 0.64 eV. Of that relaxation, 0.04 eV is the correction for the cell's size, mostly for the ions' polarisation beyond it. The motion and its forces are only those within the cell. They relax too little within the cell for the phonons' energy to be told from noise, but by a classical estimate the band is 0.18 eV wide at half its height at 300 K. As it came, that energy is 33 meV, for a Huang–Rhys factor of 3.3, which is only for information. The two states' parabolas cross 0.94 eV up, which is the classical barrier to capture without light. Any error in HSE06's gap passes into these energies. This isn't the light of a transition within V's own d or f shells, which wasn't calculated. With so little relaxation the barrier can't be told from noise either. In our tests in GaN, this method's emission peaks were 0.15 to 0.9 eV too low.", "With the Fermi level at the valence-band top, the formation energy is 7.18 eV at a charge of −3. By these runs that charge is never stable, and in a larger cell the defect may not keep it."]}, "run_times": {"this_property": ["Our DFT code, r²SCAN single point, 2 runs (8 atoms): 6 s (4×4×4 k-mesh) and 10 s (200 k-points) on 4 vCPUs (AMD EPYC).", "Our DFT code, r²SCAN single point with band energies, 2 runs (8 atoms, 4×4×4 k-mesh): 6 s (bands at 18 k-points) and 11 s (bands at 62 k-points) on 4 vCPUs (AMD EPYC).", "Our DFT code, HSE06 single point with band energies (8 atoms, 75 k-points, bands at 2 k-points): 27 s on 16 vCPUs (AMD EPYC 9R45).", "Our DFT code, r²SCAN single point with band energies (8 atoms, 5×5×5 k-mesh, bands at 4 k-points): 28 s on 4 vCPUs (AMD EPYC 7R43).", "Our DFT code, r²SCAN DFPT Γ-point phonons, permittivity and Born charges with their ground state (8 atoms, 128 k-points, 9×9×9 k-mesh for the density and further k-points of its own for the field's response): 85 s on 16 vCPUs (Intel Xeon).", "pydefect, finite-size charge corrections, 32 runs: 2 to 3 s each on 4 vCPUs (AMD EPYC), summing to 72 s.", "Its runs, timed or not, include those on the perfect crystal, and any on an element, but not those behind its hull of competing phases."]}}